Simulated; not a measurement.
{"formula": "Ta3Nb6Pt", "space_group": "P2_1/m", "property": "plasma frequency and Fermi velocity", "method": {"name": "r²SCAN", "program": "The DFT code and BoltzTraP2 26.3.1", "known_error": "In our tests on 28 metals, its plasma frequencies missed the measured ones by 13% in the median and were mostly too high, most of all in the magnets Fe and FeSn, at 1.7 and 2.6 times the measured."}, "notes": ["BoltzTraP2 interpolated the bands from 3219 irreducible k-points. The sums over the Fermi surface are at 300 K, without spin–orbit coupling. The plasma frequency is Drude's, unscreened. All electrons are taken to have one mean free path λ, which isn't calculated. Correlations that make electrons heavier are left out."], "values": {"plasma_frequency_eV": 3.61, "rms_fermi_velocity_1e5_m_per_s": 3.19, "resistivity_times_mean_free_path_1e-16_ohm_m2": 13.4, "lowest_plasma_frequency_eV": 3.1, "highest_plasma_frequency_eV": 4.15, "resistivity_times_mean_free_path_along_best_axis_1e-16_ohm_m2": 10.9, "resistivity_times_mean_free_path_along_worst_axis_1e-16_ohm_m2": 17.4}, "structure": {"cell": {"a": 8.017, "b": 4.695, "c": 9.818, "beta": 106.8}, "sites": [["Ta", "2e", 0.0544, 0.25, 0.4031], ["Ta", "2e", 0.2486, 0.25, 0.0039], ["Ta", "2e", 0.8434, 0.25, 0.7978], ["Nb", "2e", 0.1402, 0.25, 0.6971], ["Nb", "2e", 0.3588, 0.25, 0.3099], ["Nb", "2e", 0.5506, 0.25, 0.9047], ["Nb", "2e", 0.6524, 0.25, 0.1977], ["Nb", "2e", 0.7404, 0.25, 0.4976], ["Nb", "2e", 0.9552, 0.25, 0.1052], ["Pt", "2e", 0.4413, 0.25, 0.6162]], "relaxed_in": "r²SCAN", "starting_structure": "a calculated one from the Alexandria database"}, "ground_state": {"method": "r²SCAN", "program": "dft", "energy_above_hull_meV_per_atom": 33, "magnetic_order": "none"}, "notes_on_the_results": {"notes": ["The plasma frequency is 4.15 eV along a, 3.50 along b and 3.10 normal to the ab plane, with a root mean square of 3.61. On their own k-mesh, these sums have 0.87 states per eV and atom at the Fermi level.", "The resistivity times λ is 10.9 × 10⁻¹⁶ Ω m² at 3° from a, 13.3 along b and 17.4 at 3° from the normal to the ab plane, with a harmonic mean of 13.4."]}, "run_times": {"this_property": ["r²SCAN single point with band energies, 14 runs (20 atoms, 140 k-points): from 26 s (bands at 169 k-points) to 2.8 min (bands at 603 k-points) on 16 vCPUs, summing to 16 min.", "BoltzTraP2, band interpolation and Boltzmann transport, 4 runs (20 atoms): from 5 s (13 bands, 63 irreducible k-points) to 14 s (15 bands, 1,206 irreducible k-points) on 4 vCPUs (AMD EPYC), summing to 29 s.", "BoltzTraP2, band interpolation and Boltzmann transport (20 atoms, 15 bands, 3,219 irreducible k-points): 26 s on 32 vCPUs (AMD EPYC).", "Together these used 4.5 vCPU-hours."]}}